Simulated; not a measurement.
{"formula": "Ba2ZnWO6", "space_group": "Fm-3m", "property": "Seebeck coefficient against doping and temperature", "of": {"carriers": "holes"}, "method": {"name": "Boltzmann equation at a constant relaxation time, on HSE06's bands with spin–orbit coupling, as our own script fitted them to its levels and r²SCAN's", "program": "The DFT code and BoltzTraP2 26.3.1"}, "notes": ["BoltzTraP2 interpolated the bands from 115 k-points that symmetry leaves distinct, and misses further points near the edges by about 2 meV.", "Each mass is that of one parabolic band with as many holes and the same conductivity or Seebeck coefficient.", "While one sign of carrier conducts, the coefficient depends on how the relaxation time changes with energy, and not on its length. The second set of values has scattering in proportion to the density of states, which in doped crystals missed measurements by more, nearly always falling short, and sometimes had the wrong sign.", "Doping only moves the Fermi level in the static crystal's bands, which is crude at 10²¹ per cm³. Phonon drag and polarons are left out, and whether the crystal can be so doped or so heated isn't calculated.", "The remaining notes are on the crystal's structure and ground state.", "In a wide-gap oxide of Ti, V, Nb, Ta, Mo or W, the gap in r²SCAN is typically 0 to 15% below the measured edge of absorption, by our tests."], "caution": "Some of these results are doubtful; see the notes after them.", "structure": {"cell": {"a": 8.126}, "sites": [["Ba", "8c", 0.25, 0.25, 0.25], ["Zn", "4a", 0, 0, 0], ["W", "4b", 0.5, 0.5, 0.5], ["O", "24e", 0.2627, 0, 0]], "relaxed_in": "r²SCAN", "starting_structure": "a calculated one from the Materials Project"}, "values": {"net_doping_per_cm3": [1e+18, 1e+19, 1e+20, 1e+21], "seebeck_coefficient_microvolt_per_K": {"300 K": [776, 578, 382, 196], "600 K": [850, 652, 454, 257], "900 K": [883, 685, 486, 288]}, "seebeck_coefficient_with_scattering_by_density_of_states_microvolt_per_K": {"300 K": [642, 444, 255, 121], "600 K": [793, 594, 398, 216], "900 K": [851, 653, 455, 262]}, "conductivity_over_relaxation_time_1e18_per_ohm_m_s": {"300 K": [0.019, 0.19, 1.9, 18], "600 K": [0.015, 0.15, 1.5, 14], "900 K": [0.013, 0.13, 1.3, 13]}, "fermi_level_below_the_valence_band_top_eV": {"300 K": [-0.15, -0.09, -0.03, 0.03], "600 K": [-0.38, -0.26, -0.14, -0.02], "900 K": [-0.63, -0.45, -0.27, -0.09]}, "conductivity_mass_in_electron_masses": {"300 K": [1.5, 1.5, 1.5, 1.6], "600 K": [1.9, 1.9, 1.9, 1.9], "900 K": [2.2, 2.2, 2.2, 2.3]}, "seebeck_mass_in_electron_masses": {"300 K": [8.9, 8.9, 9.0, 9.3], "600 K": [7.9, 7.9, 7.9, 7.7], "900 K": [6.8, 6.8, 6.8, 6.7]}, "highest_power_factor_over_relaxation_time_1e10_W_per_m_K2_s": {"300 K": 67, "600 K": 95, "900 K": 100}, "doping_at_that_power_factor_per_cm3": {"300 K": 1e+21, "600 K": 1e+21, "900 K": 1e+21}, "seebeck_coefficient_at_that_power_factor_microvolt_per_K": {"300 K": 196, "600 K": 257, "900 K": 288}, "gap_of_these_bands_eV": 4.46}, "ground_state": {"method": "r²SCAN", "program": "dft", "energy_above_hull_meV_per_atom": 0, "magnetic_order": "none"}, "notes_on_the_results": {"notes": ["The bands are r²SCAN's, corrected by a fit to HSE06's own levels at 52 k-points. Near the edges the fit misses a point that is left out of it by about 4 meV, on average.", "The bands have a gap of 4.46 eV, against a gap of 3.35 eV in r²SCAN with spin–orbit coupling.", "Within 0.3 eV of their top, the valence bands have maxima at L (4 valleys), at Γ (one valley, shared by 2 bands, 0.03 eV lower), at Γ (one valley, 0.05 eV lower) and at L (4 valleys, 0.17 eV lower). Valleys with a barrier of under 15 meV between them count as one.", "The highest power factor is sought among the dopings of 10¹⁷ to 10²¹ per cm³ that give the coefficient the carriers' own sign, and leave the Fermi level within 0.5 eV of the gap. At 300, 600 and 900 K it is still rising at one of those limits."], "on_the_method": {"known_error": "In our only tests with gaps over 1 eV in r²SCAN, on three oxides and TiCoSb, whose gaps reach 2.2 eV, it fell short of all 14 measured coefficients, typically by a third."}}, "run_times": {"this_property": ["r²SCAN+SOC single point with band energies, 5 runs (10 atoms, 4×4×4 k-mesh): from 13 s (bands at 7 k-points) to 24 s (bands at 20 k-points) on 4 vCPUs, summing to 90 s.", "r²SCAN+SOC single point with band energies (10 atoms, 4×4×4 k-mesh, bands at 103 k-points): 18 s on 16 vCPUs (AMD EPYC).", "Gaussian-process model of a hybrid's correction to the bands, 3 runs: 1 to 2 s each on 4 vCPUs (AMD EPYC), summing to 4 s.", "HSE06+SOC single point with band energies, 2 runs (10 atoms, 3×3×3 k-mesh, light settings): 55 s (bands at 20 k-points) and 88 s (bands at 28 k-points) on 16 vCPUs (AMD EPYC).", "BoltzTraP2, band interpolation and Boltzmann transport (10 atoms, 11 bands, 115 irreducible k-points): 8 s on 4 vCPUs (AMD EPYC).", "BoltzTraP2, band interpolation and search for valleys (10 atoms, 11 bands, 115 irreducible k-points): 4 s on 4 vCPUs (AMD EPYC).", "Together these used 50 vCPU-minutes."]}}